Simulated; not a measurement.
{"formula": "Cs2Li3GaS4", "space_group": "Ibam", "property": "relaxed structure and formation energy", "method": {"name": "r²SCAN", "program": "dft", "known_error": "On compounds other than oxides and halides in our tests, it missed measured formation enthalpies by 0.06 eV per atom and volumes by 1.6% on average. Its competing phases and elements may have used any of our builds. Put on one zero, their energies agreed within 0.13 meV per atom in nine of ten, but about one magnetic run in fifty ended in another state."}, "notes": ["A learned potential took the relaxation's first steps, and DFT finished it. No distortion of lower symmetry was looked for, except any that an order of spins or orbitals brings, so the crystal may be unstable against one.", "The hull is built from a list of measured and predicted phases of these elements, in the same method. Most of those were relaxed by a learned potential and then loosely by DFT, which in a few left the potential's cell as it was.", "A label such as Li1 counts that element's sites, in the structure's order.", "The formation energy is relative to bcc Cs, bcc Li, α-Ga and orthorhombic S₈.", "Our list of phases has no other structure of this formula, so none was compared.", "The gap in r²SCAN is typically 20 to 30% too narrow, by our tests."], "values": {"formation_energy_eV_per_atom": -1.455, "energy_above_hull_meV_per_atom": 0, "cohesive_energy_eV_per_atom": 3.53, "band_gap_eV": 3.77, "gap_is_direct": true, "least_direct_gap_eV": 3.77, "density_g_per_cm3": 3.38, "volume_Å3_per_atom": 23.81, "magnetic_order": "none", "dimensions_of_bonding": 3, "is_polar": false, "nearest_neighbours_Å": {"Ga–S": 2.3, "Li–S": 2.45, "Cs–S": 3.62}, "neighbours": {"Cs": "8 S (2 at 3.62, 2 at 3.64 and 4 at 3.72 Å) [CsS₈ cube]", "Li1": "4 S at 2.45 Å, 2 Li at 2.83 Å and 2 Ga at 2.92 Å [LiS₄ tetrahedron, angles 100 to 118°]", "Li2": "4 S (2 at 2.46 and 2 at 2.50 Å) [LiS₄ tetrahedron, angles 98 to 118°]", "Ga": "4 S at 2.30 Å and 4 Li (2 at 2.92 and 2 at 2.99 Å) [GaS₄ tetrahedron, angles 107 to 113°]", "S": "1 Ga at 2.30 Å, 3 Li (1 at 2.45, 1 at 2.46 and 1 at 2.50 Å) and 4 Cs (1 at 3.62, 1 at 3.64 and 2 at 3.72 Å)"}, "lowest_mixture_of_other_formulas": [{"formula": "Cs4Ga2S5", "space_group": "P-1", "share_of_atoms": 0.55, "formation_energy_eV_per_atom": -1.313, "structure_is_by_analogy": true}, {"formula": "Li2S", "space_group": "Fm-3m", "share_of_atoms": 0.45, "formation_energy_eV_per_atom": -1.511, "structure_is_from": "the Materials Project"}], "energy_above_that_mixture_meV_per_atom": -53}, "structure": {"cell": {"a": 5.845, "b": 11.644, "c": 13.995}, "sites": [["Cs", "8j", 0.2381, 0.1266, 0], ["Li", "4a", 0, 0, 0.25], ["Li", "8g", 0, 0.2432, 0.25], ["Ga", "4b", 0.5, 0, 0.25], ["S", "16k", 0.2298, 0.3822, 0.1594]], "relaxed_in": "r²SCAN", "before_relaxation": {"source": "a guess, made by putting other elements into another crystal's structure, and relaxing or resizing it with learned potentials", "space_group": "Ibam", "cell": {"a": 5.866, "b": 11.68, "c": 13.915}, "sites": [["Cs", "8j", 0.2388, 0.1266, 0], ["Li", "4a", 0, 0, 0.25], ["Li", "8g", 0, 0.2426, 0.25], ["Ga", "4b", 0.5, 0, 0.25], ["S", "16k", 0.2294, 0.3822, 0.1592]]}}, "notes_on_the_results": {"notes": ["Through its 4 S, Li1 shares edges with 2 Li and 2 Ga, and corners with 4 Li (Li–S–Li 117°). Through its 4 S, Li2 shares edges with 3 Li and 1 Ga, and corners with 2 Li (Li–S–Li 117°) and 2 Ga. Through its 4 S, Ga shares edges with 4 Li, and corners with 4 Li. That count leaves out Cs.", "The relaxed crystal is itself among the listed phases, one built by analogy with a form of Cs₂Li₃GaO₄.", "No moments survive from a start with parallel spins.", "The band gap is direct, at the zone-boundary point k = (0, 0, 1). Here k is in the reciprocal axes of the conventional cell."]}, "run_times": {"relaxation_and_ground_state": ["The learned potential PET-MAD, first guess at the structure, which DFT may not use (20 atoms): 14 s on 4 vCPUs (AMD EPYC).", "r²SCAN single point, 2 runs (20 atoms): 18 s (80 k-points) and 34 s (24 k-points, spin-polarised) on 4 vCPUs.", "r²SCAN relaxation (20 atoms, 24 k-points, 4 steps): 6 s on 16 vCPUs (AMD EPYC).", "r²SCAN single point with band energies (20 atoms, 24 k-points, bands at 58 k-points): 18 s on 16 vCPUs (Intel Xeon).", "r²SCAN single point with band energies (20 atoms, 24 k-points, bands at 14 k-points): 18 s on 4 vCPUs (AMD EPYC).", "Together these used 12 vCPU-minutes."]}}